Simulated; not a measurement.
{"step": "cyclo[CH(SiH)CHCHCHCH]* → cyclo[CH(Si)CHCHCHCH]* + H*", "face": "C49-TiSi₂(021)", "about": "Part of a network of reactions for the thermal atomic layer deposition of TiSi2 on itself. The slab was cut from the crystal at rev-vdW-DF2's lattice (a = 3.537, b = 13.585, c = 3.572 Å), and is 8.6 Å thick, with its lowest 56% of atoms held and Si outermost. In rev-vdW-DF2 it had the lowest surface energy, by only 0.1%, of 34 endings of 9 low-index faces that aren't polar, each in its smallest cell, at chemical potentials midway between those of the film's equilibria with its two neighbouring solids. In rev-vdW-DF2's tests of this slab with Cl, CO and an adatom, a finer k-mesh than the energies' moved an energy of adsorption by up to 0.010 eV (0.7%), a wider cell (where the site was the same) by 0.01 eV (0.8%), and more held layers by 0.04 eV (3.3%), where the percentages are of those energies' mean size. By rev-vdW-DF2's static energies this ending would take up more Si even at the film's Si-poor limit, so a lone fragment here binds to a face that would probably be partly covered. The solid TiSi2 of a cycle's reactions is the usual form, against which this one's static energy is -0.015 eV an atom in rev-vdW-DF2. The film is taken to be this form of the crystal, though it may grow in another, or be amorphous.", "method": "Plane-wave PAW DFT in our DFT code. rev-vdW-DF2 made the structures and vibrations, from starts that learned potentials proposed, and r²SCAN+rVV10, optB88-vdW and RPBE are single points on those structures. optB88-vdW is close kin to rev-vdW-DF2, so their agreement shows little, and RPBE has no dispersion, so it binds large fragments too weakly. A star marks what is adsorbed. Each fragment is alone in its cell on a clean face, where a film that grows is crowded and rough. Energies are electronic, with no zero-point energy unless they say so. The slab is Ti30Si60, with its lowest 50 atoms held, in a cell of 1.36 nm² by 25 Å, with a dipole correction. Its k-mesh is 2×2 shifted for structures and 3×3 for energies, which are extrapolated from a Gaussian smearing of 0.2 eV. Each energy had a search for lower electronic states. rev-vdW-DF2's also tested for a magnet, and the other methods have spin only where it found one. Wavenumbers are with the slab held still, so by the reduced mass the stretch of a bond to one of its atoms is too low, by up to about half where that atom is much the lighter. Reactants and products are each at their lowest found, and apart, from runs that aren't among those timed here. Atoms count as bonded within 1.22 times the sum of their covalent radii plus 0.1 Å, and hollows of different stacking aren't told apart.", "search": "The learned potential PET-MAD began 18 scans and 40 guesses with the bonds half made, and refined the lowest, which it also tried at 24 other places. Another learned potential climbed from 32 copies of the lowest tops. DFT tried 3 of the lowest paths, and a lower one may exist. Moves between sites and conformers are taken to be faster than the step. One calculator jumped between all these structures, which is the likely cause of any warning on its trajectory's energy.", "known_errors": ["Against 15 barriers of small molecules on Ru, Rh, Ir and NiAl, derived from measurements (three are those of functionals that match molecular beams, one of them RPBE), the mean absolute error was 0.41 eV (46% of the mean size) in rev-vdW-DF2, 0.50 (55%) in r²SCAN+rVV10, 0.35 (39%) in optB88-vdW and 0.16 (18%) in RPBE. On average rev-vdW-DF2 put the 7 from the gas 0.56 eV (77%) too low, the 5 splittings on the surface 0.29 eV (31%) too low and the 3 recombinations 0.28 eV (22%) too high. In rev-vdW-DF2, 29 differences between them of over 0.2 eV (0.87 on average) were 58% off, and 86% had the right sign. So rev-vdW-DF2 missed our pass mark (0.2 eV and 25%, with differences under 50% off and 85% right in sign). RPBE met it. Trends between faces are barely tested. No measured case had a halogen, a precursor or a large ligand, or was on Mo or a silicide.", "A random 162 steps were searched again on PET-MAD alone, about three times as hard and from another seed. In rev-vdW-DF2 its top was over 0.1 eV lower (about 14% of a typical barrier) in 24, and that much higher in 11. Only 10 of the lower ones were converged saddles that lead to the products, and those were at most 0.5 eV lower.", "As a test of the program alone, VASP made r²SCAN+rVV10 single points on the same structures for 1099 steps of smaller fragments without spin. Its barriers differed from our DFT code's by a mean 0.004 eV (0.6% of their mean size), and by at most 0.03."], "outcome": "The top is a saddle that was converged on DFT's forces, with a negative curvature along its mode. DFT relaxations from its two sides gave the structures before and after it. Those could stop at 0.05 eV/Å, so either may be a shelf and no true minimum.", "top_above_the_reactants_eV": {"rev-vdW-DF2": 0.62, "r²SCAN+rVV10": 0.86, "optB88-vdW": 0.67, "RPBE": 0.41, "range": "0.45 eV, 70% of their mean size (0.24 eV without RPBE)"}, "reaction_energy_eV": {"rev-vdW-DF2": -0.08, "r²SCAN+rVV10": 0.02, "optB88-vdW": -0.04, "RPBE": -0.3, "range": "0.32 eV, 291% of their mean size (0.10 eV without RPBE)", "signs": "too near zero to tell"}, "rates": {"about": "By transition-state theory, at kT/h over the highest in free energy of the top and the two sides, with no tunnelling, diffusion or count of equivalent paths. Where two fragments meet, a constant is per site, and is to be multiplied by both coverages. The adsorbate's atoms vibrate harmonically on a rigid slab, with imaginary modes and those under 50 cm⁻¹ raised to that, which understates the entropy of what is loosely bound.", "°C": [200, 300, 400], "forward": {"rev-vdW-DF2_zero_point_change_to_the_top_eV": -0.09, "rev-vdW-DF2_prefactor_over_the_top_at_300_°C_per_s": "4.4e+14", "log10_rate_constant_per_s": {"rev-vdW-DF2": [8.8, 9.9, 10.7], "r²SCAN+rVV10": [6.3, 7.9, 9.0], "optB88-vdW": [8.3, 9.5, 10.4], "RPBE": [11.0, 11.8, 12.3], "range": [4.7, 3.9, 3.3], "range_without_RPBE": [2.5, 2.0, 1.7]}}, "backward": {"rev-vdW-DF2_zero_point_change_to_the_top_eV": -0.05, "rev-vdW-DF2_prefactor_over_the_top_at_300_°C_per_s": "7.5e+12", "log10_rate_constant_per_s": {"rev-vdW-DF2": [5.9, 7.1, 8.0], "r²SCAN+rVV10": [4.4, 5.9, 7.0], "optB88-vdW": [5.7, 7.0, 7.9], "RPBE": [5.8, 7.0, 7.9], "range": [1.5, 1.2, 1.0], "range_without_RPBE": [1.5, 1.2, 1.0]}}}, "in_rev-vdW-DF2": {"apart": {"cyclo[CH(SiH)CHCHCHCH]*": "Si to 2 Si and 1 Ti; C to 1 Si (×2)", "H*": "H to 1 Si", "cyclo[CH(Si)CHCHCHCH]*": "Si to 4 Si and 2 Ti"}, "along_the_path": {"before": {"eV_against_the_top_on_the_structures_mesh": -0.22, "parting_Si1–H2_Å": 1.67, "bonded": "Si to 3 Si and 2 Ti; H to 1 Ti"}, "top": {"eV_against_the_top_on_the_structures_mesh": 0.0, "parting_Si1–H2_Å": 2.24, "bonded": "Si to 4 Si and 2 Ti; H to 1 Ti"}, "after": {"eV_against_the_top_on_the_structures_mesh": -0.39, "parting_Si1–H2_Å": 3.72, "bonded": "Si to 4 Si and 2 Ti; H to 1 Si"}}, "at_the_top": {"bonds_to_the_slab_Å": {"Si1–Si(s)": [2.48, 2.59, 2.81, 2.9], "Si1–Ti(s)": [2.55, 2.73], "H2–Ti(s)": [1.81]}, "own_bonds_Å": {"Si1–C3": 1.96, "C3–C5": 1.48, "C5–C7": 1.37, "C7–C9": 1.44, "C3–C11": 1.48, "C9–C11": 1.37}, "bader_charge_e": -0.38, "bader_charges_e": {"Si1": 0.53, "C3": -0.56, "C5": -0.06, "C7": -0.04, "C9": -0.03, "C11": -0.07}, "work_function_eV": {"clean": 4.95, "with_it": 4.51}, "d_band_centre_of_the_bonded_atoms_when_clean_eV": 1.01, "largest_move_of_a_slab_atom_Å": 0.18, "wavenumbers_cm-1": "658i 50 59 80 109 134 193 224 239 433 559 572 661 717 747 808 809 874 888 910 952 972 1031 1072 1100 1216 1278 1376 1412 1418 1512 3025 3114 3124 3136 3142", "structure_Å": "Si1 0.00 0.00 0.67; H2 2.21 -0.34 0.69; C3 -0.21 0.16 2.62; H4 0.71 -0.21 3.08; C5 -1.48 -0.55 2.83; H6 -1.58 -1.64 2.84; C7 -2.50 0.37 2.91; H8 -3.56 0.15 3.01; C9 -1.93 1.70 2.85; H10 -2.51 2.62 2.88; C11 -0.57 1.60 2.72; H12 0.14 2.42 2.67; Si(s) -0.65 -0.52 -2.01; Ti(s) -0.76 1.99 -1.04; Ti(s) 1.84 -0.25 -1.08; Si(s) -2.39 0.01 -0.32; Si(s) 0.07 -2.25 -0.36; Si(s) 1.72 2.24 0.03"}}, "run_times": ["a search for a fragment's poses with the learned potential PET-MAD (102 atoms): 682 s on 16 vCPUs (AMD EPYC).", "a search for a step's saddles with the learned potential PET-MAD (102 atoms): 1,213 s on 16 vCPUs (Intel Xeon).", "rev-vdW-DF2 search for a saddle and its ends in our DFT code, with the learned potential PET-MAD choosing the steps, 2 runs (102 atoms): 498 to 551 s each on 16 vCPUs (AMD EPYC).", "rev-vdW-DF2 relaxation of a slab in our DFT code (90 atoms): 52 s on 16 vCPUs (Intel Xeon).", "rev-vdW-DF2 single point on a slab in our DFT code, with a search for lower electronic states, 3 runs (90 to 102 atoms): 31 to 306 s each on 16 vCPUs (AMD EPYC, Intel Xeon).", "r²SCAN+rVV10 single point on a slab in our DFT code, with a search for lower electronic states, 2 runs (90 to 102 atoms): 119 to 149 s each on 16 vCPUs (AMD EPYC).", "optB88-vdW single point on a slab in our DFT code, with a search for lower electronic states, 2 runs (90 to 102 atoms): 33 to 62 s each on 16 vCPUs (AMD EPYC).", "RPBE single point on a slab in our DFT code, with a search for lower electronic states, 2 runs (90 to 102 atoms): 44 to 84 s each on 16 vCPUs (AMD EPYC, Intel Xeon).", "searches for saddles and their ends with a learned potential, and not DFT (102 atoms): 23 s on one shared H100.", "rev-vdW-DF2 force constants of an adsorbate by finite differences in our DFT code, 2 runs (102 atoms): 500 to 1,425 s each on 16 vCPUs (AMD EPYC, Intel Xeon)."]}